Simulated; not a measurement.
{"material": "amorphous C₃₈H₃₃Si₂₉ at 2.379 g/cm³", "nominal_atomic_percent": {"C": 38.0, "H": 33.0, "Si": 29.0}, "how_its_cells_were_made": "Learned potentials (NEPs) cooled 6 melts of about 128 atoms (starting temperature 3400 to 4000 K) at 7.5 to 32 K/ps, at the stated density. Of several coolings of each, the amorphous one of lowest energy was annealed by the learned potential PET-MAD. The amorphous ones were 6 from the NEP fitted to PBEsol. VASP, in r²SCAN+rVV10 without spin, then relaxed each glass's atoms at 0 K. Springs hindered gas molecules from forming while it was hot. The density is an input. So fast a quench leaves far more dangling bonds than a real film has, and the composition may really crystallise or unmix.", "cell": "Number 2 of 6. One cell's values scatter about the glass's.", "atoms_in_the_cell": {"C": 48, "H": 42, "Si": 37}, "structure": {"method": "A learned potential's quench, last relaxed in r²SCAN+rVV10 by our DFT code.", "cubic_cell_side_angstrom": 10.499, "positions_angstrom": {"C": [[0.09, 8.57, 7.18], [7.12, 9.5, 3.41], [3.22, 1.45, 10.06], [2.78, 10.23, 7.31], [10.38, 7.43, 2.33], [5.68, 9.94, 8.63], [3.58, 1.21, 1.09], [4.49, 9.46, 2.76], [6.15, 1.88, 3.26], [2.68, 2.51, 7.02], [0.11, 5.03, 0.43], [1.66, 9.73, 2.07], [4.63, 0.33, 5.35], [1.34, 7.6, 10.04], [0.89, 2.14, 1.37], [8.63, 7.47, 5.3], [5.7, 6.22, 1.95], [2.43, 8.29, 5.0], [3.52, 5.12, 5.47], [0.83, 4.62, 3.26], [1.86, 1.53, 4.26], [8.5, 2.62, 0.92], [9.34, 10.33, 1.48], [0.59, 3.9, 6.07], [2.92, 7.01, 2.43], [2.55, 6.66, 7.83], [4.96, 4.67, 5.76], [0.78, 10.41, 9.62], [8.13, 4.57, 6.28], [8.52, 0.6, 9.05], [9.94, 6.65, 5.09], [7.64, 8.18, 0.45], [3.04, 4.23, 1.26], [9.7, 2.02, 3.85], [0.25, 2.84, 9.01], [7.75, 5.39, 10.24], [6.36, 0.39, 0.74], [4.82, 7.86, 6.25], [7.5, 7.5, 8.06], [0.04, 0.91, 6.69], [8.43, 5.38, 2.48], [2.34, 5.13, 8.27], [6.18, 2.44, 8.77], [7.99, 9.96, 6.26], [10.25, 9.54, 4.33], [9.08, 8.0, 10.25], [10.1, 5.85, 8.15], [3.59, 9.12, 10.23]], "H": [[3.9, 6.27, 10.16], [5.51, 7.8, 5.4], [3.29, 5.27, 1.11], [3.58, 3.88, 2.15], [5.09, 3.59, 5.63], [6.87, 2.13, 4.05], [7.96, 3.91, 7.13], [3.22, 4.75, 8.81], [7.96, 3.99, 5.37], [4.97, 6.75, 1.37], [3.66, 2.39, 9.74], [1.91, 6.63, 2.47], [5.1, 8.56, 2.75], [5.34, 2.9, 9.29], [3.3, 2.34, 7.88], [3.23, 7.03, 1.4], [6.85, 4.94, 9.83], [6.91, 9.92, 6.31], [3.42, 3.69, 0.4], [5.46, 5.16, 1.94], [5.34, 7.74, 7.18], [5.38, 7.27, 9.5], [8.1, 2.1, 6.86], [5.67, 5.18, 5.11], [5.92, 2.34, 7.72], [6.69, 8.49, 3.47], [5.32, 2.58, 3.42], [5.84, 3.16, 0.92], [6.99, 3.17, 8.81], [8.71, 2.28, 4.22], [5.66, 6.56, 2.99], [5.26, 0.6, 6.21], [6.89, 6.9, 7.38], [7.72, 6.88, 5.19], [7.7, 4.82, 3.08], [3.29, 4.94, 4.42], [7.39, 5.35, 6.33], [3.59, 6.37, 2.99], [5.25, 4.9, 6.79], [5.91, 9.9, 7.57], [4.22, 2.03, 1.4], [1.71, 5.14, 3.64]], "Si": [[1.22, 4.03, 1.55], [9.19, 2.13, 9.77], [0.96, 10.11, 7.71], [0.63, 3.17, 4.34], [7.38, 6.48, 1.27], [9.86, 5.27, 6.37], [9.98, 6.02, 3.33], [0.75, 2.47, 7.24], [7.59, 9.71, 1.58], [0.61, 4.69, 9.17], [9.71, 1.61, 1.98], [0.58, 8.2, 5.34], [0.82, 7.27, 8.24], [8.64, 6.54, 9.09], [3.01, 1.23, 5.76], [6.68, 0.73, 9.43], [3.69, 9.32, 6.02], [5.59, 0.12, 3.76], [9.58, 9.85, 10.14], [4.58, 10.16, 1.05], [0.03, 6.97, 0.64], [6.7, 2.08, 1.47], [1.31, 1.63, 10.11], [3.28, 6.87, 6.05], [6.44, 8.3, 9.35], [0.18, 0.72, 4.81], [2.82, 8.68, 3.13], [1.81, 9.28, 0.22], [8.68, 8.38, 6.95], [10.46, 9.18, 2.54], [2.08, 1.05, 2.33], [3.81, 10.39, 8.89], [8.75, 0.81, 7.17], [8.87, 4.46, 0.9], [3.12, 7.37, 9.56], [2.35, 4.25, 6.61], [8.48, 9.23, 4.62]]}}, "density": {"method": "It's an input.", "g_per_cm3": 2.38}, "pressure": {"method": "The static pressure at that density, in r²SCAN+rVV10 by our DFT code.", "known_error": "It was within 1.5 GPa of VASP's in 19 films. It depends on the quench, and isn't a prediction of a deposited film's stress.", "gpa": 3.0}, "thermal_conductivity": {"method": "Calculated by the harmonic theory of Allen and Feldman, in r²SCAN+rVV10 without spin, by our plane-wave PAW DFT code. That relaxed the cell's atoms again at its volume, to 0.003 eV/Å, and found its force constants by perturbation theory, at 500 eV and the k-point (¼, ¼, ¼). They were interpolated to 4×4×4 wavevectors, with the long-ranged forces of the Born charges. A mode's diffusivity sums its couplings to the others by the heat flux, and we gave that sum's delta function a Gaussian's standard deviation of 1.9 meV, which is four spacings of the lower half of the modes. The modes have Bose–Einstein statistics, and the structure is frozen at every temperature. Anharmonicity, the long free paths of sound waves, any electrons' heat and a film's interfaces are left out.", "known_error": "It failed its check, and can read far too low. For 17 films of silicon nitride, silicon and carbon at room temperature, it gave a median 0.7 of the measured value, and 0.4 to 1.0 for eight in ten. It told them apart no better than one constant does. Hydrogenated silicon came out at a third of the measured value, and a bulk diamond-like carbon at under a tenth. Three carbon films read 0.8 to 1.5 at room temperature, and 0.4 to 0.9 at 100 K.", "cautions": ["Some of these results are doubtful; see the notes after them."], "at_300_k_w_per_m_k": 1.03, "along_x_y_and_z_at_300_k_w_per_m_k": [0.855, 1.1, 1.14], "by_temperature_w_per_m_k": {"100 K": 0.407, "150 K": 0.642, "200 K": 0.814, "250 K": 0.939, "300 K": 1.03, "400 K": 1.15, "500 K": 1.22, "600 K": 1.27}, "notes_on_the_results": {"cautions": ["In this cell, halving or doubling the Gaussian changes the value at 100 K by 18%."]}}, "dielectric_response": {"method": "Perturbation theory in r²SCAN+rVV10 by our DFT code, on a shifted 2×2×2 mesh, with the ions' part from the harmonic modes at Γ. One soft mode can dominate that part in a cell.", "known_error": "These weren't checked against measurements, and defect levels in a quenched cell's gap can inflate them. In 16 cells the electronic constant was a median 7% above that of a method in VASP, and the static one 11%.", "electronic_dielectric_constant": 5.43, "static_dielectric_constant": 7.66, "mean_born_charges_e": {"C": -1.89, "H": -0.02, "Si": 2.47}}, "run_times": ["r²SCAN+rVV10 relaxation, perturbation theory with a field and Allen–Feldman sums in our DFT code (127 atoms): 435 s on 16 vCPUs (AMD EPYC)."]}